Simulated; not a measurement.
{"formula": "AgFe(SeO3)2", "space_group": "Pna2_1", "property": "a calculation that gave no result", "of": {"calculation": "a slab", "settings": {"faces": 3, "most_electrons": 3000, "hybrid_electrons": 1650, "states": true, "thickness": 12, "hybrid": true}, "face": "(2 0 1)", "cut": "1 of 2"}, "method": {"name": "a slab, for the crystal as relaxed in r²SCAN+U (U = 2.5 eV on Fe)", "program": "dft"}, "notes": ["The remaining notes are on the crystal's structure and ground state.", "In our tests on oxides, the gap in r²SCAN with a U missed measured ones by 0.5 eV on average, and was about as often too wide as too narrow.", "r²SCAN+U can choose the wrong magnetic order, or give one to a crystal that really has none."], "caution": "Some of these results are doubtful; see the notes after them.", "structure": {"cell": {"a": 13.939, "b": 5.279, "c": 7.684}, "sites": [["Ag", "4a", 0.1202, 0.1247, 0], ["Fe", "4a", 0.1263, 0.7949, 0.4857], ["Se", "4a", 0.0276, 0.3071, 0.6689], ["Se", "4a", 0.2218, 0.2763, 0.3058], ["O", "4a", 0.0109, 0.5821, 0.5554], ["O", "4a", 0.037, 0.0953, 0.5004], ["O", "4a", 0.0869, 0.7585, 0.2314], ["O", "4a", 0.164, 0.8396, 0.7403], ["O", "4a", 0.2145, 0.4895, 0.4752], ["O", "4a", 0.2396, 1.0012, 0.4145]], "relaxed_in": "r²SCAN+U (U = 2.5 eV on Fe)", "starting_structure": "a measured one from the Crystallography Open Database"}, "ground_state": {"method": "r²SCAN+U", "program": "dft", "energy_above_hull_meV_per_atom": 0, "magnetic_order": "antiferromagnetic"}, "notes_on_the_results": {"notes": ["Those differ slightly, which adds to the error of any difference between the runs, and can by itself fail a check.", "The slab of (2 0 1) gave no values. A run needed more time or memory than it was given."]}, "run_times": {"this_calculation": ["The learned potential PET-OMat, first guess at the structure, which DFT may not use (40 atoms): 8 s on 4 vCPUs (Intel Xeon).", "The learned potential PET-OMat, screening and relaxations of candidate slabs, 8 runs: from 8 s (at most 96 atoms) to 20 min (at most 194 atoms, 10 faces) on 16 vCPUs, summing to 44 min.", "r²SCAN+U single point, 21 runs (spin-polarised): from 22 s (40 atoms, 6 k-points, cell with vacuum) to 10 min (120 atoms, 8 k-points, cell with vacuum) on 16 vCPUs (AMD EPYC), summing to 59 min.", "r²SCAN+U single point, 2 runs (spin-polarised, cell with vacuum): 18 min (160 atoms, 33 k-points) and 23 min (120 atoms, 44 k-points) on 32 vCPUs.", "r²SCAN+U relaxation in a fixed cell, 6 runs (spin-polarised, cell with vacuum): from 1.8 min (40 atoms, 12 k-points, 8 steps) to 6.0 min (80 atoms, 15 k-points, 8 steps) on 16 vCPUs (AMD EPYC), summing to 25 min.", "r²SCAN+U single point with band energies, 3 runs (spin-polarised): from 23 s (40 atoms, 18 k-points, bands at 1 k-point) to 7.4 min (80 atoms, 24 k-points, bands at 29 k-points, cell with vacuum) on 16 vCPUs (AMD EPYC), summing to 13 min.", "HSE06 single point with band energies (40 atoms, 18 k-points, bands at 4 k-points, spin-polarised): 2.1 min on 32 vCPUs (AMD EPYC).", "HSE06 single point, 2 runs (40 atoms, spin-polarised, cell with vacuum): 2.7 min (6 k-points) and 6.7 min (12 k-points) on 16 vCPUs (AMD EPYC).", "r²SCAN+U single point, with its SCF unconverged, 3 runs (160 atoms, spin-polarised, cell with vacuum): from 79 min (4 k-points) to 10 h (33 k-points) on 32 vCPUs, summing to 15 h.", "r²SCAN+U single point (160 atoms, 4 k-points, spin-polarised, cell with vacuum): 2.9 h on 32 vCPUs (Intel Xeon).", "r²SCAN+U single point, out of memory (160 atoms, 33 k-points, spin-polarised, cell with vacuum): 62 s on 32 vCPUs (Intel Xeon).", "Together these used 639 vCPU-hours."]}}